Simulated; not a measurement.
{"formula": "Ti4CN3", "space_group": "R-3m", "property": "surface energy and work function", "of": {"face": "(0 1 -1 8)", "termination": "Ti4CN3, with Ti4CN3 at 2.13 Å beneath it as cut"}, "method": {"name": "r²SCAN on a slab", "program": "dft", "known_error": "In our r²SCAN tests, work functions were 0.2 eV too low on average and up to 0.7 (37 faces of 16 crystals), and five elements' mean surface energies within 21% of measurement; compounds' are untested."}, "notes": ["The surface stress is rough: in our test on one face of a metal, it went from 0.8 to 1.9 N/m with the mesh and the thickness.", "The cut breaks 44.2 Ti–Ti (2.98 to 3.04 Å), 16.6 Ti–N (2.12 to 2.15 Å) and 5.5 Ti–C (2.12 Å) bonds per nm², for the two new faces together.", "The slab is bare and stoichiometric. A learned potential (PET-OMat) chose its cut and starting positions, from which r²SCAN relaxed it. A reconstruction may have been missed, and no other thickness was tried."], "structure": {"cell": {"a": 3.008, "c": 29.523}, "sites": [["Ti", "6c", 0, 0, 0.1257], ["Ti", "6c", 0, 0, 0.3748], ["C", "3a", 0, 0, 0], ["N", "3b", 0, 0, 0.5], ["N", "6c", 0, 0, 0.2488]], "relaxed_in": "r²SCAN", "starting_structure": "a calculated one from the Materials Project", "slab": {"atoms": 40, "thickness_A": 10.6, "surface_cell": {"a": 3.01, "b": 12.05, "gamma": 90.0}}}, "values": {"surface_energy_J_per_m2": 1.57, "work_function_eV": 3.04, "tensile_surface_stress_averaged_over_directions_N_per_m": 4.0, "outer_atoms_move_out_from_slab_middle_A": {"N": 0.03, "Ti": -0.11, "C": 0.07}}, "ground_state": {"method": "r²SCAN", "program": "dft", "energy_above_hull_meV_per_atom": 11, "magnetic_order": "none"}, "run_times": {"this_property": ["The learned potential PET-OMat, first guess at the structure, which DFT may not use (8 atoms): 15 s on 4 vCPUs (Intel Xeon).", "The learned potential PET-OMat, screening and relaxations of candidate slabs, 3 runs (at most 112 atoms): from 31 s (1 face) to 2.8 min (13 faces) on 16 vCPUs (AMD EPYC), summing to 4.1 min.", "r²SCAN relaxation in a fixed cell (40 atoms, 36 k-points, cell with vacuum, 7 steps): 47 s on 16 vCPUs (Intel Xeon).", "r²SCAN single point, 2 runs: 64 s (40 atoms, 90 k-points, cell with vacuum) and 98 s (8 atoms, 2,790 k-points) on 4 vCPUs.", "r²SCAN relaxation in a fixed cell, 4 runs (cell with vacuum): from 75 s (32 atoms, 84 k-points, 5 steps) to 3.0 min (80 atoms, 24 k-points, 6 steps) on 16 vCPUs (AMD EPYC), summing to 7.4 min.", "r²SCAN single point, 6 runs: from 37 s (16 atoms, 1,260 k-points) to 2.7 min (80 atoms, 45 k-points, cell with vacuum) on 16 vCPUs (AMD EPYC), summing to 8.6 min.", "r²SCAN single point (8 atoms, 2,520 k-points): 56 s on 4 vCPUs (AMD EPYC).", "Together these used 5.8 vCPU-hours.", "These runs were for 5 cuts of its faces together."]}}